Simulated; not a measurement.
{"formula": "Ti6CN5", "space_group": "C2/m", "property": "optical response and colour of a metal", "method": {"name": "r²SCAN", "program": "dft", "known_error": "In our tests on 21 metals, its reflectance near 633 nm missed the measured one by 4 percentage points in the median, but by 19 to 28 in copper, TiN and AuAl₂, and in an earlier test by 38 in VN."}, "notes": ["The spectrum is that of independent particles, without local fields or spin–orbit coupling. The free electrons' damping isn't calculated, but taken as 0.1 eV. The transitions between bands are smeared by 0.1 eV, and their lifetimes, which would smooth peaks and dips, are left out.", "A reflectance is a flat surface's at normal incidence, and the colour is that of its mirror reflection in daylight. They and ε are means over polarisations. The film is free-standing and has that mean ε, and the sunlight is AM1.5G. The sphere is far smaller than the wavelength, and a value for a range is a mean over photon energy. The dip is the lowest clear local minimum from 390 to 750 nm, and its place is only rough.", "The lowest plasmon is taken as the first energy at which ε₁ rises through zero with an ε₂ under 2, or under 5 if that zero is sharp. The strongest peak of energy loss can lie far higher."], "structure": {"cell": {"a": 5.203, "b": 9.013, "c": 5.206, "beta": 109.52}, "sites": [["Ti", "4i", 0.2461, 0, 0.7578], ["Ti", "8j", 0.2459, 0.1641, 0.2498], ["C", "2a", 0, 0, 0], ["N", "2d", 0, 0.5, 0.5], ["N", "4g", 0, 0.3331, 0], ["N", "4h", 0, 0.1661, 0.5]], "relaxed_in": "r²SCAN", "starting_structure": "a calculated one from the Alexandria database"}, "values": {"unscreened_plasma_energy_of_free_electrons_eV": 5.37, "least_unscreened_plasma_energy_over_polarisations_eV": 4.37, "polarisation_of_plasmon_and_onset": "in the direction in which the crystal conducts best", "lowest_plasmon_eV": 2.34, "interband_onset_eV": null, "width_of_clear_window_above_plasmon_eV": 0.0, "reflectance_percent": {"450 nm": 23, "550 nm": 37, "633 nm": 74, "650 nm": 77}, "permittivity_at_633_nm": {"ε1": -5.9, "ε2": 2.9}, "dip_in_reflectance": {"wavelength_nm": 500, "reflectance_percent": 16}, "interband_ε2": {"0.5 eV": 158, "0.75 eV": 37, "1 eV": 15, "1.25 eV": 7.7, "1.5 eV": 4.3, "2 eV": 2.5, "3 eV": 5.1, "5 eV": 9.6}, "plasmonic_quality_−ε1/ε2_at_633_nm": 2.1, "colour_CIELAB": {"L*": 71, "a*": 28, "b*": 29, "C*": 40}, "sunlight_absorbed_by_an_opaque_piece_percent": 32, "daylight_through_a_10_nm_film_percent": 72, "width_of_hyperbolic_range_eV": 0.0, "absorption_of_a_small_sphere_in_water_um2_per_um3": {"400 to 700 nm": 33, "700 to 1350 nm": 3.1}, "mean_interband_ε2_from_800_to_2500_nm": 30}, "ground_state": {"method": "r²SCAN", "program": "dft", "energy_above_hull_meV_per_atom": 0, "magnetic_order": "none"}, "notes_on_the_results": {"notes": ["The free electrons' plasma energy is 5.37 eV (6.0 at 54° from a, 5.6 along b and 4.4 at 35° from c). The plasmon is given for light polarised in the direction in which the crystal conducts best. With the transitions between bands, the lowest plasmon lies at 2.34 eV, where that polarisation's ε₁ rises through zero and ε₂, with the free electrons' part, is 2.7. With such a loss a zero counts only if its width is under a fifth of its energy, and this one's width is 0.44 eV.", "Up to 8 eV, the mean ε₂ of the transitions between bands has a local peak of 10 at 5.7 eV. For light polarised in the direction in which the crystal conducts best, the ε₂ of the transitions between bands is already over 1 at 0.3 eV, the lowest energy that is looked at, so no onset is given. It is over 1 at the plasmon, so no clear window, in which it would stay under 1, opens there.", "Between 0.5 and 5 eV, a small sphere of it in water absorbs with its most prominent peak at 2.10 eV, where its cross-section for each volume is 80 μm² per μm³ and ε is −3.1 + 2.5i for the polarisation that absorbs most. The sphere's plasmon needs ε₁ near −3.5 and a small ε₂.", "From 6.64 eV to 6.89 eV, ε₁ is negative for one polarisation and positive for another, and that is the widest of several such stretches. But to count as hyperbolic it has to be larger in size than ε₂ in both, and no such range is 0.05 eV wide. Within that stretch it comes nearest at 6.72 eV, where ε is −0.40 + 9.7i at 29° from a and 0.45 + 9.6i at 49° from c."]}, "run_times": {"this_property": ["r²SCAN single point with independent-particle optics (12 atoms, 525 k-points, 70 empty bands): 6.6 min on 16 vCPUs (AMD EPYC)."]}}